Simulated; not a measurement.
{"subject": "A step of wet etching: the Si–Si bond of Si(SiH₃)₂(OH)–SiH₃, attacked in water by peracetic acid with HF, as an oxidant, with 3 further water molecules", "context": "The cluster is a free molecule that stands for one site of silicon, with no lattice to hold it. The etchant is met in mixtures of HF, H₂O₂ and acetic acid. Clusters and etchants are crossed systematically, so this needn't be a workable etch, and one step's rate isn't a film's etch rate.", "cluster_smiles": "O[Si:1]([SiH3])([SiH3])[SiH3:2]", "etchant_smiles": "[OH:3][O:4]C(C)=O.F", "numbered_atoms": "1 is the centre, 2 leaves it, and 3 or an atom like it attacks, and parts from 4. Protons on N, O, S and halogens are free to move, so the names are of the starting forms.", "total_charge": 0, "method": {"search": "A learned potential (OrbMol-v2), with a correction for the solvent that we fitted to DFT, searched at random for the complexes, intermediates and saddles, with protons passing directly or by way of the other molecules. It kept only paths on which the named etchant breaks the named bond, though a water may bind the centre too, and which leave the cluster's other bonds whole. So an attack by another of the molecules, on another bond or on a capping group may be faster. Most of that search ran on a quicker network that we taught to copy the potential, which then refined the lowest. All structures are closed shells, so no path by way of radicals, or of the solid's own electrons and holes, was searched.", "structures_and_vibrations": "B3LYP-D4 in PySCF, in a C-PCM continuum of water with SMD's radii (but at least 2 Å for metals), then converged the lowest candidates, followed each saddle downhill to both its ends by relaxations in short steps, and gave the vibrations, by differences of its forces. Its basis is def2-SVP on H to F, and def2-TZVP on heavier atoms without the main groups' f functions, with diffuse functions on N, chalcogens and halogens. Every structure, vibration and energy here is from DFT or beyond. ", "energies": "Final energies are single points by PySCF, in the def2-TZVPD basis with density fitting, in SMD's continuum of water at 25 °C, with SMD18's radii for Br and I and at least 2 Å for each metal. Elements past Kr have def2's scalar-relativistic core potentials, and there is no other relativity, no spin–orbit coupling and no counterpoise correction. The second continuum is C-PCM, with 1.2 times the van der Waals radii (1.32 Å for H, and at least 2.4 Å for metals) and no surface tensions. The values in a vacuum are on the same structures. There most ions with two or more negative charges don't bind their last electrons, which only the basis holds in. CCSD(T) is a composite estimate of its basis limit in a vacuum, with ωB97M-V's solvation energy added: Hartree–Fock in quadruple zeta, MP2's correlation extrapolated from triple and quadruple zeta (both by PySCF), and Psi4's DLPNO-CCSD(T) less its local MP2 in triple zeta, with its normal cut-offs, but for a tight one on pairs and looser ones on triples. The bases are jun-cc-pV(n+d)Z for H, B to F and Al to Cl, cc-pwCVnZ for the d block, and aug-cc-pwCVnZ less its highest diffuse shell for the heavier p block, with core potentials from Cu on. The d block's outer cores and the heavier p block's d shells are correlated, and other cores are frozen. On 14 small reactions of ours, the local approximation was 0.014 eV (0.6% of their mean size) from canonical CCSD(T) on average, and at most 0.04 eV (3%), and bound every complex a little too weakly.", "charges_and_bond_orders": "Charges, Wiberg's bond orders (both in intrinsic atomic orbitals) and frontier levels are ωB97M-V's in SMD. Atoms are numbered by their lines in that point's own structure, and angles are in degrees.", "free_energies": "A free energy adds to each method's energy the zero-point and thermal terms of a rigid rotor and harmonic oscillator, with Grimme's free-rotor entropy for soft modes, at 1 mol/L. Each state is the lowest arrangement that was found for it, with no symmetry number or entropy of conformers, so values are for one bond. Changes of conformer and of hydrogen bonds, the moves of protons away from an intermediate's centre or within the reactants' and products' complexes, and a metal's uptake of water are all taken to be fast.", "barriers_and_rates": "The barrier is the largest rise in free energy along the path, from the separate reactants, their complex, or any intermediate that is reached before that rise's top. B3LYP-D4, with estimated thermal terms, judges which minima off the path are so reached. But where such a minimum seemed deep enough to raise the barrier, and its way in lay within about 30 kJ/mol of that top, ωB97M-V at 25 °C settles it for all methods. Every method's barrier is along the path that is lowest by ωB97M-V, which needn't be its own lowest. Rates are Eyring's, with no tunnelling or recrossing. The continuum is that of pure water at 25 °C at every temperature, which is a rough stand-in for a hot or concentrated bath, and its own entropy is counted in the energy. Bringing molecules together costs a gas's entropy here, so a barrier from the separate reactants probably grows too fast with temperature, by roughly 15 kJ/mol in 100 K, and these rates give no reliable activation energy."}, "known_errors": "These calculations missed their check against measurements, in every method. On 31 measured rates of molecules in water, ωB97M-V's barriers are 13 kJ/mol (17%) off on average, which is over a hundredfold in rate. It orders 49 of 53 clearly different pairs of molecules' rates rightly, but its differences are about as far off as the measured ones are large. Against 19 etch rates of Si, Ge and their compounds, each taken as one site's barrier, it's 27 kJ/mol (30%) off, and orders only 16 of 21 clear pairs rightly, so it doesn't predict selectivities. Its 22 activation energies are 30 kJ/mol (51%) too low on average. No molecule tested an oxidation, fluoride's attack on Si, or any bond of Si or Ge but Si–O, and nothing tested HfO₂, ZrO₂, a low-k film or any III–V compound but AlN. For Si–Si and Si–H bonds, ωB97M-V's barriers are 4 kJ/mol (5%) off on average against five etch rates of silicon, in baths with no oxidant. In our oxidations by peroxides, ωB97M-V is on average 14 kJ/mol (about 12% of the barrier) above CCSD(T) at 100 highest saddles whose O–O is over 1.7 Å, by up to 49, but on average level with it at 292 shorter ones. So a barrier with a long O–O is probably too high, and its choice between two mechanisms with unlike O–O lengths is unreliable. The products' complex is the lowest oxidised form that was found, which may lie further steps beyond the last saddle. In our own tests, three new searches in place of the one, with an earlier and less thorough way of following them up, moved 102 barriers by 4 kJ/mol (6%) on average, 13 of them by over 10, and by at most 26. Converging and vibrating the structures again in a triple-zeta basis on every atom moved 21 smaller cases' barriers by 1.2 kJ/mol (1.4%) on average, and by at most 4. The forces leave out the grid's response. Adding it, on a finer grid, moved 34 structures' free energies by 0.3 kJ/mol on average (0.4% of a typical barrier), and by at most 3.", "separate_reactants": {"about": "The zero of every level is the cluster alone at 1 mol/L, and the etchant together with its waters at 1 mol/L, each in the continuum. That leaves out the coming together of C₂H₄O₃ and HF from a dilute bath, whose free energy is +7 kJ/mol by ωB97M-V at 1 mol/L, from three waters round each.", "cluster": {"centre": "Si2", "centre's_charge": 0.52, "centre's_neighbours": [{"atoms": "Si2–Si5", "group": "SiH₃, which leaves", "length_ang": 2.355, "bond_order": 0.95, "charge": 0.36}, {"atoms": "Si2–O1", "group": "OH", "length_ang": 1.682, "bond_order": 0.74, "charge": -0.9, "hydrogen_bonds_accepted": 0, "angle_from_the_leaving_atom": 111}, {"atoms": "Si2–Si3", "group": "SiH₃", "length_ang": 2.348, "bond_order": 0.97, "charge": 0.39, "angle_from_the_leaving_atom": 110}, {"atoms": "Si2–Si4", "group": "SiH₃", "length_ang": 2.355, "bond_order": 0.95, "charge": 0.36, "angle_from_the_leaving_atom": 109}], "highest_filled_eV": -9.275, "lowest_empty_eV": 0.667}, "etchant_with_its_waters": {"molecules": "C₂H₄O₃ + HF + 3 H₂O", "highest_filled_eV": -11.069}}, "mechanism": "oxidation in several steps", "lowest_path_found": [{"point": "the reactants' complex", "molecules": "Si₄H₁₀O + C₂H₄O₃ + HF + 3 H₂O", "free_energy_at_25_C_kJ_per_mol": {"ωB97M-V": 20.7, "PBE0-D3(BJ)": 17.4, "r²SCAN-D4": 17.0, "LC-ωPBE-D3(BJ)": 20.1, "ωB97M-V in C-PCM": 19.0}, "energy_without_thermal_terms_by_ωB97M-V_kJ_per_mol": -39.3, "centre": "Si2", "centre's_charge": 0.5, "centre's_neighbours": [{"atoms": "Si2–Si5", "group": "SiH₃, which leaves", "length_ang": 2.356, "bond_order": 0.96, "charge": 0.37}, {"atoms": "Si2–O1", "group": "OH", "length_ang": 1.676, "bond_order": 0.74, "charge": -0.88, "hydrogen_bonds_accepted": 1, "angle_from_the_leaving_atom": 111}, {"atoms": "Si2–Si3", "group": "SiH₃", "length_ang": 2.355, "bond_order": 0.95, "charge": 0.36, "angle_from_the_leaving_atom": 108}, {"atoms": "Si2–Si4", "group": "SiH₃", "length_ang": 2.353, "bond_order": 0.97, "charge": 0.36, "angle_from_the_leaving_atom": 110}]}, {"point": "saddle 1", "what": "Between the two ends of its descents, Si2–O6 forms and H34 moves from O6 to O14.", "unstable_mode_per_cm": "74i", "that_mode_mostly_changes": ["Si2–O6", "O6–H34"], "free_energy_at_25_C_kJ_per_mol": {"ωB97M-V": 87.9, "PBE0-D3(BJ)": 84.1, "r²SCAN-D4": 76.1, "LC-ωPBE-D3(BJ)": 91.4, "ωB97M-V in C-PCM": 101.6}, "energy_without_thermal_terms_by_ωB97M-V_kJ_per_mol": 26.8, "centre": "Si2", "centre's_charge": 0.64, "centre's_neighbours": [{"atoms": "Si2–Si5", "group": "SiH₃, which leaves", "length_ang": 2.36, "bond_order": 0.93, "charge": 0.34}, {"atoms": "Si2–O1", "group": "OH", "length_ang": 1.726, "bond_order": 0.65, "charge": -0.82, "hydrogen_bonds_accepted": 2, "angle_from_the_leaving_atom": 121}, {"atoms": "Si2–Si3", "group": "SiH₃", "length_ang": 2.448, "bond_order": 0.83, "charge": 0.2, "angle_from_the_leaving_atom": 93}, {"atoms": "Si2–Si4", "group": "SiH₃", "length_ang": 2.353, "bond_order": 0.94, "charge": 0.34, "angle_from_the_leaving_atom": 118}, {"atoms": "Si2–O6", "group": "O(O)", "length_ang": 2.04, "bond_order": 0.29, "charge": -0.48, "hydrogen_bonds_accepted": 1, "angle_from_the_leaving_atom": 83}], "other_changing_bonds": [{"atoms": "O6–H34", "length_ang": 1.41, "bond_order": 0.26}, {"atoms": "O14–H34", "length_ang": 1.074, "bond_order": 0.57}]}, {"point": "intermediate 1", "what": "an adduct", "molecules": "Si₄C₂H₁₃O₄⁻ + HF + H₃O⁺ + 2 H₂O", "free_energy_at_25_C_kJ_per_mol": {"ωB97M-V": 78.2, "PBE0-D3(BJ)": 72.8, "r²SCAN-D4": 61.2, "LC-ωPBE-D3(BJ)": 84.5, "ωB97M-V in C-PCM": 84.2}, "energy_without_thermal_terms_by_ωB97M-V_kJ_per_mol": 14.8, "centre": "Si2", "centre's_charge": 0.71, "centre's_neighbours": [{"atoms": "Si2–Si5", "group": "SiH₃, which leaves", "length_ang": 2.373, "bond_order": 0.89, "charge": 0.32}, {"atoms": "Si2–O1", "group": "OH", "length_ang": 1.729, "bond_order": 0.63, "charge": -0.83, "hydrogen_bonds_accepted": 1, "angle_from_the_leaving_atom": 126}, {"atoms": "Si2–Si3", "group": "SiH₃", "length_ang": 2.475, "bond_order": 0.79, "charge": 0.18, "angle_from_the_leaving_atom": 90}, {"atoms": "Si2–Si4", "group": "SiH₃", "length_ang": 2.354, "bond_order": 0.93, "charge": 0.31, "angle_from_the_leaving_atom": 116}, {"atoms": "Si2–O6", "group": "O(O)", "length_ang": 1.884, "bond_order": 0.39, "charge": -0.51, "hydrogen_bonds_accepted": 1, "angle_from_the_leaving_atom": 83}]}, {"point": "saddle 2", "what": "Between the two ends of its descents, Si5–O6 forms, Si2–Si5 breaks and O6–O7 breaks.", "unstable_mode_per_cm": "342i", "that_mode_mostly_changes": ["O6–O7", "Si5–O6"], "free_energy_at_25_C_kJ_per_mol": {"ωB97M-V": 87.5, "PBE0-D3(BJ)": 75.8, "r²SCAN-D4": 50.8, "LC-ωPBE-D3(BJ)": 102.0, "ωB97M-V in C-PCM": 91.9}, "energy_without_thermal_terms_by_ωB97M-V_kJ_per_mol": 27.6, "centre": "Si2", "centre's_charge": 0.74, "centre's_neighbours": [{"atoms": "Si2–Si5", "group": "SiH₃, which leaves", "length_ang": 2.424, "bond_order": 0.79, "charge": 0.32}, {"atoms": "Si2–O1", "group": "OH", "length_ang": 1.733, "bond_order": 0.61, "charge": -0.84, "hydrogen_bonds_accepted": 1, "angle_from_the_leaving_atom": 134}, {"atoms": "Si2–Si3", "group": "SiH₃", "length_ang": 2.445, "bond_order": 0.81, "charge": 0.21, "angle_from_the_leaving_atom": 89}, {"atoms": "Si2–Si4", "group": "SiH₃", "length_ang": 2.352, "bond_order": 0.93, "charge": 0.31, "angle_from_the_leaving_atom": 111}, {"atoms": "Si2–O6", "group": "O(O)", "length_ang": 1.804, "bond_order": 0.47, "charge": -0.52, "hydrogen_bonds_accepted": 1, "angle_from_the_leaving_atom": 75}], "other_changing_bonds": [{"atoms": "Si5–O6", "length_ang": 2.622, "bond_order": 0.12}, {"atoms": "O6–O7", "length_ang": 1.566, "bond_order": 0.81}]}, {"point": "the products' complex", "molecules": "Si₄H₁₀O₂ + C₂H₄O₂ + HF + 3 H₂O", "free_energy_at_25_C_kJ_per_mol": {"ωB97M-V": -505.4, "PBE0-D3(BJ)": -481.0, "r²SCAN-D4": -488.0, "LC-ωPBE-D3(BJ)": -498.2, "ωB97M-V in C-PCM": -504.6}, "energy_without_thermal_terms_by_ωB97M-V_kJ_per_mol": -571.1, "centre": "Si2", "centre's_charge": 1.07, "centre's_neighbours": [{"atoms": "Si2–Si5", "group": "SiH₃(O), which leaves", "length_ang": 3.157, "bond_order": 0, "charge": 1.02}, {"atoms": "Si2–O1", "group": "OH", "length_ang": 1.662, "bond_order": 0.73, "charge": -0.89, "hydrogen_bonds_accepted": 1}, {"atoms": "Si2–Si3", "group": "SiH₃", "length_ang": 2.358, "bond_order": 0.92, "charge": 0.32}, {"atoms": "Si2–Si4", "group": "SiH₃", "length_ang": 2.364, "bond_order": 0.93, "charge": 0.33}, {"atoms": "Si2–O6", "group": "O(Si)", "length_ang": 1.646, "bond_order": 0.73, "charge": -1.0, "hydrogen_bonds_accepted": 0}]}], "barrier": {"at_25_C_kJ_per_mol": {"ωB97M-V": 87.9, "PBE0-D3(BJ)": 84.1, "r²SCAN-D4": 76.1, "LC-ωPBE-D3(BJ)": 102.0, "ωB97M-V in C-PCM": 101.6}, "range_over_the_methods_kJ_per_mol": 25.9, "that_range_as_percent_of_ωB97M-V's_barrier": 29, "by_ωB97M-V_it_runs": "from the separate reactants to saddle 1", "its_parts_by_ωB97M-V_kJ_per_mol": {"energy_in_a_vacuum": 58.7, "the_continuum": -31.9, "zero_point_energy": 3.6, "thermal_enthalpy": -2.5, "minus_T_times_entropy": 60.1}, "the_same_rise_by_the_structures'_B3LYP-D4_kJ_per_mol": 87.5}, "rates": [{"celsius": 25, "barrier_by_ωB97M-V_kJ_per_mol": 87.9, "log10_of_the_rate_per_second_with_1_mol_per_L_of_etchant_with_its_parts_together": {"ωB97M-V": -2.6, "PBE0-D3(BJ)": -1.9, "r²SCAN-D4": -0.5, "LC-ωPBE-D3(BJ)": -5.1, "ωB97M-V in C-PCM": -5.0}}, {"celsius": 80, "barrier_by_ωB97M-V_kJ_per_mol": 99.4, "log10_of_the_rate_per_second_with_1_mol_per_L_of_etchant_with_its_parts_together": {"ωB97M-V": -1.8, "PBE0-D3(BJ)": -1.3, "r²SCAN-D4": -0.1, "LC-ωPBE-D3(BJ)": -3.9, "ωB97M-V in C-PCM": -3.8}}], "another_path": {"mechanism": "oxidation in one step", "points": ["the reactants' complex", {"point": "saddle 3", "what": "Between the two ends of its descents, Si2–O6 forms, Si5–O6 forms, Si2–Si5 breaks, O6–O7 breaks, H25 moves from O6 to O14, H29 moves from F11 to O12, H31 moves from O12 to O10 and H34 moves from O14 to F11.", "unstable_mode_per_cm": "477i", "that_mode_mostly_changes": ["O6–O7", "Si2–O6", "Si5–O6"], "free_energy_at_25_C_kJ_per_mol": {"ωB97M-V": 94.2, "PBE0-D3(BJ)": 78.8, "r²SCAN-D4": 53.6, "LC-ωPBE-D3(BJ)": 108.1, "ωB97M-V in C-PCM": 97.2}, "energy_without_thermal_terms_by_ωB97M-V_kJ_per_mol": 41.5, "centre": "Si2", "centre's_charge": 0.44, "centre's_neighbours": [{"atoms": "Si2–Si5", "group": "SiH₃(O), which leaves", "length_ang": 2.394, "bond_order": 0.78, "charge": 0.63}, {"atoms": "Si2–O1", "group": "OH", "length_ang": 1.698, "bond_order": 0.68, "charge": -0.85, "hydrogen_bonds_accepted": 1, "angle_from_the_leaving_atom": 124}, {"atoms": "Si2–Si3", "group": "SiH₃", "length_ang": 2.36, "bond_order": 0.95, "charge": 0.36, "angle_from_the_leaving_atom": 102}, {"atoms": "Si2–Si4", "group": "SiH₃", "length_ang": 2.355, "bond_order": 0.96, "charge": 0.35, "angle_from_the_leaving_atom": 106}, {"atoms": "Si2–O6", "group": "O(O)(Si)", "length_ang": 2.704, "bond_order": 0.13, "charge": -0.54, "hydrogen_bonds_accepted": 1, "angle_from_the_leaving_atom": 41}], "other_changing_bonds": [{"atoms": "Si5–O6", "length_ang": 1.824, "bond_order": 0.42}, {"atoms": "O6–O7", "length_ang": 1.595, "bond_order": 0.79}, {"atoms": "O10–H31", "length_ang": 1.56, "bond_order": 0.16}, {"atoms": "F11–H34", "length_ang": 1.065, "bond_order": 0.49}, {"atoms": "O14–H34", "length_ang": 1.312, "bond_order": 0.33}]}, "the products' complex"], "barrier_at_25_C_kJ_per_mol": {"ωB97M-V": 94.2, "PBE0-D3(BJ)": 78.8, "r²SCAN-D4": 53.6, "LC-ωPBE-D3(BJ)": 108.1, "ωB97M-V in C-PCM": 97.2}}, "net_reaction": {"about": "That bond's reaction with the neutral reagent, between separate molecules in the continuum with no explicit water, each at 1 mol/L but for water, which is pure. The path's own products may differ from these, as by taking up water. Against eight measured equilibria, ωB97M-V's net reactions are 28 kJ/mol (109%) too favourable for the four in which HF replaces a borate's OH, and 6 (47%) off on average for the rest.", "smiles": "CC(=O)OO + O[Si]([SiH3])([SiH3])[SiH3] >> CC(=O)O + O[Si]([SiH3])([SiH3])O[SiH3]", "free_energy_at_25_C_kJ_per_mol": {"ωB97M-V": -520.6, "PBE0-D3(BJ)": -490.3, "r²SCAN-D4": -497.4, "LC-ωPBE-D3(BJ)": -510.2, "CCSD(T)": -526.4, "ωB97M-V in C-PCM": -520.9}, "energy_without_thermal_terms_by_ωB97M-V_kJ_per_mol": -527.3}, "starts_in_the_search": 6673, "series": ["Si–SiH₃, with OH or SiH₃ on the centre, in which what changes is the number of SiH₃ groups on the centre", "Si(OH)–SiH₃, with SiH₃ or GeH₃ on the centre, in which what changes is the number of GeH₃ groups on the centre", "M(OH) with three M′H₃ groups, one of which leaves, in which what changes is the elements M and M′", "Si(SiH₃)(OH)R–SiH₃, in which what changes is the group R on the centre", "Si(SiH₃)₂(OH)–SiH₃ with each etchant"], "structures_ang": {"the separate cluster": ["O 1.769 0.957 -0.796", "Si 0.400 0.199 -0.180", "Si 0.738 -2.098 -0.523", "Si 0.139 0.630 2.121", "Si -1.545 0.896 -1.312", "H 1.812 1.925 -0.749", "H 1.955 -2.570 0.191", "H -0.440 -2.839 0.001", "H 0.890 -2.403 -1.970", "H 1.317 0.153 2.893", "H -0.026 2.088 2.373", "H -1.073 -0.075 2.619", "H -1.761 2.358 -1.143", "H -2.724 0.178 -0.758", "H -1.449 0.602 -2.767"], "the reactants' complex": ["O -0.974 -0.063 -1.566", "Si -1.211 1.533 -1.111", "Si -3.020 2.415 -2.334", "Si 0.683 2.859 -1.549", "Si -1.761 1.667 1.176", "O 1.149 -0.244 0.760", "O 1.688 -0.447 2.067", "C 0.845 -1.105 2.891", "C 1.401 -1.162 4.280", "O -0.223 -1.564 2.538", "F 0.248 -3.854 -0.708", "O -1.245 -2.176 0.068", "O 1.171 -0.741 -2.970", "O 2.248 -2.069 -0.805", "H -0.177 -0.279 -2.132", "H -2.762 2.343 -3.799", "H -3.234 3.841 -1.965", "H -4.276 1.668 -2.052", "H 1.002 2.876 -3.003", "H 0.386 4.253 -1.120", "H 1.882 2.382 -0.813", "H -2.564 2.904 1.380", "H -0.575 1.737 2.066", "H -2.595 0.504 1.579", "H 1.624 -0.946 0.218", "H 1.256 -2.176 4.678", "H 2.461 -0.882 4.311", "H 0.822 -0.460 4.901", "H -0.437 -3.112 -0.369", "H -1.177 -1.393 -0.543", "H -0.866 -1.868 0.927", "H 1.712 -1.182 -2.275", "H 1.717 -0.012 -3.302", "H 1.653 -2.854 -0.770", "H 3.149 -2.392 -0.656"], "saddle 1": ["O 1.045 0.984 -0.531", "Si -0.448 0.654 -1.330", "Si 0.126 1.796 -3.418", "Si -0.739 -1.442 -2.359", "Si -2.356 1.995 -0.971", "O -0.991 -0.177 0.453", "O -0.217 -1.358 0.765", "C -0.965 -2.355 1.284", "C -0.130 -3.588 1.475", "O -2.148 -2.250 1.528", "F 3.264 0.697 2.767", "O 2.702 -0.673 0.859", "O 1.193 2.332 1.902", "O -0.900 1.133 2.558", "H 1.698 1.435 -1.089", "H -1.088 2.015 -4.262", "H 1.083 1.041 -4.288", "H 0.744 3.149 -3.239", "H 0.587 -2.087 -2.574", "H -1.335 -1.222 -3.707", "H -1.603 -2.417 -1.640", "H -3.067 1.839 0.327", "H -1.993 3.433 -1.115", "H -3.322 1.674 -2.059", "H 1.963 1.904 2.331", "H -0.473 -4.121 2.371", "H 0.940 -3.354 1.549", "H -0.288 -4.237 0.598", "H 1.184 1.951 0.991", "H 2.194 -1.455 1.130", "H 3.039 0.086 1.977", "H -0.008 1.674 2.405", "H 2.059 -0.130 0.332", "H -0.984 0.541 1.667", "H -0.766 0.533 3.313"], "intermediate 1": ["O 0.390 1.443 -0.955", "Si -0.654 0.133 -1.381", "Si -1.129 1.067 -3.623", "Si 0.323 -1.821 -2.258", "Si -2.984 0.015 -0.947", "O -0.528 -0.422 0.415", "O 0.855 -0.579 0.881", "C 1.058 -1.651 1.658", "C -0.082 -2.563 1.962", "O 2.204 -1.785 2.074", "F 0.379 2.471 2.988", "O 3.714 0.496 1.560", "O -1.380 0.950 2.530", "O 1.922 2.200 0.945", "H 0.632 2.028 -1.689", "H 0.045 1.745 -4.268", "H -2.227 2.085 -3.671", "H -1.547 0.006 -4.592", "H 1.411 -1.491 -3.224", "H -0.713 -2.570 -3.025", "H 0.898 -2.765 -1.258", "H -3.465 -0.823 0.188", "H -3.517 1.390 -0.729", "H -3.626 -0.506 -2.188", "H -0.432 1.802 2.789", "H 0.276 -3.388 2.587", "H -0.515 -2.945 1.027", "H -0.873 -2.004 2.482", "H -2.207 1.419 2.328", "H 4.335 0.332 0.832", "H 2.648 1.495 1.170", "H -1.133 0.443 1.702", "H 3.259 -0.366 1.720", "H 1.308 1.831 0.207", "H 1.354 2.330 1.762"], "saddle 2": ["O 0.548 1.380 -1.019", "Si -0.580 0.121 -1.402", "Si -1.281 1.176 -3.493", "Si 0.403 -1.799 -2.340", "Si -2.914 -0.267 -0.875", "O -0.588 -0.381 0.331", "O 0.819 -0.508 1.007", "C 0.962 -1.605 1.735", "C -0.180 -2.558 1.879", "O 2.064 -1.758 2.264", "F 0.428 2.641 2.822", "O 3.703 0.413 1.739", "O -1.396 1.182 2.384", "O 2.066 2.162 0.882", "H 0.800 1.944 -1.765", "H -0.195 1.955 -4.172", "H -2.422 2.131 -3.349", "H -1.733 0.153 -4.483", "H 1.408 -1.445 -3.385", "H -0.642 -2.624 -3.012", "H 1.090 -2.674 -1.348", "H -3.304 -1.365 0.053", "H -3.532 0.988 -0.357", "H -3.567 -0.559 -2.185", "H -0.399 2.005 2.631", "H 0.121 -3.389 2.527", "H -0.478 -2.933 0.889", "H -1.050 -2.036 2.304", "H -2.197 1.681 2.154", "H 4.369 0.164 1.079", "H 2.735 1.434 1.198", "H -1.172 0.629 1.587", "H 3.187 -0.411 1.923", "H 1.464 1.776 0.142", "H 1.467 2.378 1.656"], "the products' complex": ["O 1.185 1.159 -0.088", "Si 0.278 0.715 -1.407", "Si 0.557 2.348 -3.085", "Si 0.854 -1.450 -2.160", "Si -2.696 1.571 -0.780", "O -1.293 0.719 -0.916", "O -1.798 -0.680 2.024", "C -1.588 -1.534 1.161", "C -2.676 -2.157 0.337", "O -0.387 -1.996 0.887", "F 1.378 0.793 4.015", "O 1.668 -1.434 2.366", "O 3.407 -0.242 0.543", "O -0.132 1.454 2.289", "H 2.023 0.667 0.116", "H -0.322 2.069 -4.253", "H 1.969 2.339 -3.553", "H 0.242 3.711 -2.574", "H 1.822 -2.118 -1.253", "H 1.493 -1.332 -3.500", "H -0.356 -2.298 -2.305", "H -3.829 0.657 -1.044", "H -2.813 2.135 0.584", "H -2.699 2.673 -1.774", "H 4.163 0.261 0.885", "H -3.627 -1.635 0.495", "H -2.781 -3.214 0.632", "H -2.397 -2.137 -0.726", "H 3.767 -0.807 -0.159", "H 2.341 -1.073 1.746", "H 1.577 -0.741 3.052", "H 0.363 1.420 1.431", "H 0.347 -1.658 1.509", "H -0.760 0.691 2.233", "H 0.720 1.122 3.270"], "saddle 3": ["O -0.411 -0.337 -1.614", "Si -0.513 1.250 -1.021", "Si -2.645 2.096 -1.576", "Si 1.105 2.525 -2.164", "Si -0.321 1.835 1.293", "O 0.160 0.075 1.320", "O 0.462 -0.503 2.776", "C -0.089 -1.673 2.987", "C 0.076 -2.140 4.409", "O -0.689 -2.337 2.139", "F 2.358 -2.789 -0.384", "O -0.220 -2.505 -0.383", "O -0.859 -0.612 -4.223", "O 2.588 -0.554 0.384", "H -0.568 -0.465 -2.593", "H -3.168 1.384 -2.776", "H -2.605 3.548 -1.896", "H -3.625 1.900 -0.472", "H 0.817 2.575 -3.625", "H 1.150 3.924 -1.662", "H 2.457 1.926 -1.997", "H -0.754 3.201 0.682", "H 0.922 2.333 1.954", "H -1.464 1.687 2.239", "H 1.689 -0.281 0.731", "H 0.496 -3.157 4.398", "H 0.715 -1.469 4.994", "H -0.926 -2.188 4.865", "H 0.753 -2.733 -0.421", "H -0.321 -1.592 -0.884", "H -0.434 -2.346 0.600", "H -0.167 -0.169 -4.741", "H -1.674 -0.135 -4.447", "H 2.505 -1.797 -0.025", "H 3.202 -0.478 1.132"]}, "run_times": ["search by a learned potential (OrbMol-v2) plus a model of solvation (35 atoms): 682 s on 32 vCPUs (AMD EPYC).", "convergence of saddles, with the descents to their ends, by B3LYP-D4 in C-PCM water, in PySCF, 3 runs (35 atoms): 1,298 to 1,972 s each on 16 vCPUs (AMD EPYC, Intel Xeon).", "relaxation of the lowest candidates by B3LYP-D4 in C-PCM water, in PySCF, 3 runs (35 atoms): 693 to 1,032 s each on 16 vCPUs (AMD EPYC, Intel Xeon).", "vibrations by B3LYP-D4 in C-PCM water, in PySCF, 6 runs (35 atoms): 1,306 to 1,991 s each on 32 vCPUs (AMD EPYC, Intel Xeon).", "def2-TZVPD single points in PySCF, in four functionals in SMD water, and in ωB97M-V also in C-PCM and a vacuum, 6 runs (35 atoms): 890 to 1,387 s each on 8 vCPUs (AMD EPYC, Intel Xeon).", "search by a learned potential (OrbMol-v2) plus a model of solvation, 3 runs (15 to 20 atoms): 21 to 1,059 s each on 16 vCPUs (AMD EPYC).", "relaxation of the lowest candidates by B3LYP-D4 in C-PCM water, in PySCF, 5 runs (8 to 20 atoms): 30 to 468 s each on 4 vCPUs (AMD EPYC).", "vibrations by B3LYP-D4 in C-PCM water, in PySCF, 3 runs (15 to 20 atoms): 125 to 291 s each on 16 vCPUs (AMD EPYC, Intel Xeon).", "search by a learned potential (OrbMol-v2) plus a model of solvation, 2 runs (8 to 9 atoms): 22 to 279 s each on 4 vCPUs (AMD EPYC).", "vibrations by B3LYP-D4 in C-PCM water, in PySCF, 2 runs (8 to 9 atoms): 50 to 58 s each on 4 vCPUs (AMD EPYC).", "def2-TZVPD single points in PySCF, in four functionals in SMD water, and in ωB97M-V also in C-PCM and a vacuum, 5 runs (8 to 20 atoms): 44 to 372 s each on 4 vCPUs (AMD EPYC)."]}